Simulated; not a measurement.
{"material": "amorphous Hf₀.₇Si₀.₃O₂ on monolayer MoSe₂", "family": "amorphous insulators on monolayer channels", "design": {"channel": "MoSe2", "host": "Hf", "guest": "Si", "share": 0.3, "nitrogen": 0}, "what": "one periodic stack of amorphous Hf₀.₇Si₀.₃O₂ and monolayer MoSe₂, with two interfaces", "formula": "Hf28Mo12H8O84Se24Si12", "method": "A stack is periodic, with one perfect trigonal prismatic sheet of 12 formula units between the two faces of a film of the insulator. The film was melted and quenched alone by the learned potential PET-MAD, with every mass set to 25 u, and four hydrogens on each face, which extra anions balance (two H₂O in an oxide). Restraints kept it within 21 Å, the anions apart, and each hydrogen on an anion near its face. That potential, with D3's dispersion, laid the sheet on the film and set the stack's height. Then r²SCAN+rVV10 relaxed its atoms for up to about eight steps at Γ, and r²SCAN at one other k-point lined up the sheet and the film's middle by the potentials at their atoms. The insulator's edges are medians over 6 cells of the glass alone, which PET-MAD quenched and r²SCAN relaxed. They are from PBE0 with 1/ε∞ of exact exchange, in one snapshot of PET-MAD's zero-point and 300 K vibrations. The sheet is cut from the 2H crystal, as r²SCAN+rVV10 relaxes that. Its edges are the free sheet's in HSE06, each moved as spin–orbit coupling moves r²SCAN's. The code is our DFT code, but for the crystal, the spin–orbit shifts and the glass's ε∞, which are VASP's.", "check_against_measurements": {"summary": "This method failed its check, against 20 barriers for holes by photoemission on MoS₂ and WS₂ of one or more layers. A change of insulator was 1.31 eV off (root mean square), where 0.5 was allowed and predicting no change gives 1.28. The values were 1.0 eV off, and the worst, one each of TiO₂ and ZnO, 2.5 eV. Three changes of channel on silica were 0.95 eV off, against 0.57. Six conduction edges by internal photoemission were from 0.4 eV too low to 1.4 eV too high. These figures are from before hydrogen was tethered to the anions in the melt. The channel's gap, which the barrier for electrons subtracts, is unchecked, as are the density, the permittivity and the bonds.", "properties": {}}, "caveats": ["The barriers rest on the dipoles of the film's faces, which the potential and the assumed amount of hydrogen set, and the standard errors leave that out. The potential feels no long-range field, and nothing keeps a film unpolarised. So a stack's barriers are for the film's middle, between faces whose own can differ by 2 eV. An insulator that is grown on a sheet may meet it quite differently, and its screening of the sheet's gap isn't included.", "A stack has a gap if r²SCAN gives it over 0.3 eV at its one k-point. The others are averaged in, and the mean is unsound if they are the majority.", "By our own rule, a cell is partly crystallised if its cations' strongest Bragg peak is over half a perfect crystal's. Glassy ones have 0.15 to 0.4 of it, and some lie between.", "The hybrid's gaps of these glasses can miss those of real films by about 2 eV either way. Silica's is 9.9 eV against a measured 8.9 (Afanas'ev and Stesmans, 2000).", "The quick quench leaves defects in some films, such as molecules of water, or silicon with under four anions."], "this_stack": {"electron_barrier_ev": 2.723, "hole_barrier_ev": 2.38, "r2scan_gap_at_one_k_point_ev": 2.003}, "mean_of_all_stacks": {"electron_barrier_ev": 1.999, "hole_barrier_ev": 3.102, "percent_with_a_gap": 100.0}, "partly_crystallised": false, "strongest_bragg_peak_of_the_cations": 0.329, "closest_pair_across_without_hydrogen": {"atoms": "Se–O", "angstrom": 2.99}, "hydrogens_on_no_anion": 0, "oxygens_with_two_or_more_hydrogens": 0, "silicons_with_under_four_anions": 0, "quench_ps": 13.8, "structure_from_learned_potential": {"lattice_angstrom": [[11.46, 0.0, 0.0], [-5.73, 9.924, 0.0], [0.0, 0.0, 25.994]], "sites_fractional": [["Mo", 0.1708, 0.6588, 0.06], ["Se", 0.8379, 0.3258, 0.9963], ["Se", 0.838, 0.3251, 0.1237], ["Mo", 0.3375, 0.9917, 0.0599], ["Se", 0.004, 0.6577, 0.9961], ["Se", 0.0047, 0.6595, 0.1237], ["Mo", 0.1699, 0.1581, 0.0601], ["Se", 0.8375, 0.8251, 0.9957], ["Se", 0.8379, 0.8255, 0.1226], ["Mo", 0.3376, 0.4927, 0.0603], ["Se", 0.0044, 0.159, 0.996], ["Se", 0.0035, 0.1583, 0.1231], ["Mo", 0.5036, 0.8257, 0.0597], ["Se", 0.1715, 0.4923, 0.9964], ["Se", 0.1707, 0.4923, 0.1237], ["Mo", 0.5049, 0.3257, 0.0607], ["Se", 0.1707, 0.9922, 0.9963], ["Se", 0.1699, 0.9912, 0.1235], ["Mo", 0.6714, 0.6589, 0.0597], ["Se", 0.3373, 0.3249, 0.9974], ["Se", 0.3368, 0.3252, 0.124], ["Mo", 0.8374, 0.992, 0.0594], ["Se", 0.504, 0.6589, 0.9963], ["Se", 0.5049, 0.66, 0.1235], ["Mo", 0.6714, 0.1595, 0.0599], ["Se", 0.3371, 0.8251, 0.9963], ["Se", 0.3371, 0.8253, 0.1236], ["Mo", 0.8385, 0.4921, 0.0603], ["Se", 0.5049, 0.1604, 0.997], ["Se", 0.5042, 0.1582, 0.1235], ["Mo", 0.0038, 0.8244, 0.0595], ["Se", 0.6716, 0.4913, 0.997], ["Se", 0.6718, 0.4933, 0.124], ["Mo", 0.0044, 0.3255, 0.0598], ["Se", 0.6705, 0.9927, 0.9957], ["Se", 0.6702, 0.9921, 0.1227], ["Si", 0.7309, 0.1469, 0.385], ["Si", 0.1402, 0.3905, 0.4656], ["Hf", 0.2175, 0.8341, 0.6281], ["Si", 0.8632, 0.5338, 0.813], ["O", 0.1751, 0.3341, 0.3489], ["O", 0.6877, 0.3403, 0.4782], ["O", 0.7002, 0.9362, 0.5669], ["O", 0.6179, 0.336, 0.3274], ["Hf", 0.6641, 0.8984, 0.8117], ["Hf", 0.017, 0.7126, 0.7144], ["Hf", 0.6316, 0.569, 0.8415], ["O", 0.6507, 0.1001, 0.4424], ["O", 0.6345, 0.2125, 0.8381], ["Hf", 0.7783, 0.2213, 0.7943], ["O", 0.0549, 0.7952, 0.3609], ["O", 0.9121, 0.6547, 0.5379], ["O", 0.387, 0.1579, 0.4003], ["Si", 0.2789, 0.1605, 0.5868], ["Hf", 0.315, 0.9552, 0.5159], ["O", 0.4332, 0.5654, 0.5334], ["O", 0.1368, 0.0772, 0.3892], ["O", 0.0177, 0.3914, 0.4356], ["O", 0.8244, 0.0844, 0.8161], ["Si", 0.0646, 0.7266, 0.5065], ["O", 0.4348, 0.5072, 0.3794], ["O", 0.3673, 0.0084, 0.8947], ["O", 0.6848, 0.6557, 0.4639], ["O", 0.1953, 0.7001, 0.5074], ["O", 0.4718, 0.2726, 0.7148], ["O", 0.1246, 0.8659, 0.4683], ["Si", 0.7669, 0.0984, 0.5773], ["O", 0.7113, 0.4857, 0.7887], ["O", 0.3051, 0.5602, 0.7368], ["O", 0.6791, 0.9059, 0.6667], ["O", 0.2948, 0.1248, 0.5265], ["Hf", 0.47, 0.15, 0.3273], ["O", 0.8113, 0.3029, 0.3731], ["Si", 0.8615, 0.9274, 0.2707], ["O", 0.9247, 0.8304, 0.26], ["O", 0.4449, 0.3871, 0.4606], ["O", 0.3488, 0.2456, 0.3198], ["O", 0.4309, 0.9767, 0.6811], ["O", 0.5891, 0.0575, 0.3535], ["O", 0.3086, 0.0649, 0.6233], ["Hf", 0.3203, 0.2904, 0.3968], ["O", 0.8312, 0.0875, 0.3888], ["O", 0.8686, 0.5354, 0.3127], ["O", 0.919, 0.1571, 0.5931], ["O", 0.1486, 0.9156, 0.6983], ["Hf", 0.5705, 0.6834, 0.3298], ["O", 0.2754, 0.5258, 0.443], ["O", 0.516, 0.5788, 0.6888], ["Hf", 0.1045, 0.3067, 0.5952], ["O", 0.824, 0.4224, 0.6304], ["O", 0.364, 0.9418, 0.4427], ["O", 0.4009, 0.3202, 0.5827], ["O", 0.2129, 0.6488, 0.6098], ["O", 0.842, 0.9854, 0.2158], ["Hf", 0.1876, 0.5536, 0.6786], ["O", 0.0221, 0.3644, 0.6547], ["O", 0.4783, 0.1352, 0.2506], ["O", 0.516, 0.1335, 0.5194], ["O", 0.5001, 0.4675, 0.8917], ["O", 0.975, 0.6748, 0.7908], ["O", 0.1419, 0.847, 0.5585], ["O", 0.6802, 0.125, 0.62], ["Hf", 0.2604, 0.5352, 0.3628], ["Si", 0.4628, 0.6162, 0.7411], ["Hf", 0.4678, 0.0423, 0.8313], ["O", 0.6991, 0.711, 0.6064], ["O", 0.7871, 0.2484, 0.7126], ["O", 0.6081, 0.4628, 0.6388], ["O", 0.58, 0.7671, 0.3975], ["Hf", 0.4968, 0.6078, 0.4574], ["Hf", 0.9979, 0.7263, 0.2929], ["O", 0.5122, 0.5312, 0.7791], ["Hf", 0.4839, 0.5297, 0.6072], ["O", 0.3835, 0.6363, 0.3006], ["O", 0.8115, 0.5645, 0.8711], ["O", 0.4865, 0.7228, 0.6089], ["Si", 0.7208, 0.4892, 0.3392], ["O", 0.7138, 0.846, 0.2971], ["O", 0.1361, 0.3969, 0.5275], ["Hf", 0.6229, 0.036, 0.6866], ["O", 0.3147, 0.9504, 0.3313], ["Hf", 0.9492, 0.4921, 0.393], ["O", 0.8964, 0.4143, 0.8155], ["Hf", 0.3447, 0.6932, 0.5489], ["O", 0.606, 0.0326, 0.7689], ["Hf", 0.3188, 0.7907, 0.2965], ["Hf", 0.2069, 0.948, 0.3982], ["O", 0.1529, 0.7375, 0.2579], ["Si", 0.892, 0.3798, 0.6747], ["Hf", 0.3408, 0.0736, 0.7077], ["Hf", 0.4931, 0.8835, 0.4182], ["O", 0.4649, 0.8928, 0.2493], ["O", 0.2806, 0.4588, 0.6304], ["O", 0.0059, 0.7096, 0.6355], ["Si", 0.6627, 0.1916, 0.4923], ["O", 0.8073, 0.6129, 0.6966], ["O", 0.9741, 0.6111, 0.4568], ["O", 0.3461, 0.7551, 0.3741], ["O", 0.5215, 0.8964, 0.8588], ["O", 0.1061, 0.5597, 0.3461], ["O", 0.202, 0.729, 0.6985], ["O", 0.1471, 0.1621, 0.6029], ["O", 0.9676, 0.0551, 0.3049], ["O", 0.3443, 0.0385, 0.7814], ["O", 0.6698, 0.5874, 0.3185], ["O", 0.7732, 0.185, 0.5268], ["O", 0.9902, 0.5093, 0.7113], ["O", 0.6962, 0.7618, 0.8454], ["Hf", 0.806, 0.5883, 0.6135], ["Si", 0.6506, 0.8228, 0.6124], ["Hf", 0.4976, 0.3091, 0.5171], ["O", 0.1522, 0.2624, 0.4442], ["O", 0.6509, 0.4826, 0.5446], ["Hf", 0.0208, 0.1519, 0.3695], ["O", 0.5502, 0.772, 0.7576], ["O", 0.4693, 0.7764, 0.4821], ["O", 0.3829, 0.8817, 0.5714], ["O", 0.7696, 0.5132, 0.3992], ["Hf", 0.7745, 0.5543, 0.479], ["Hf", 0.6061, 0.4693, 0.7148], ["H", 0.3298, 0.2787, 0.289], ["H", 0.5399, 0.2142, 0.2316], ["H", 0.7664, 1.0, 0.2156], ["H", 0.4839, 0.9838, 0.2407], ["H", 0.872, 0.6047, 0.8999], ["H", 0.4955, 0.8623, 0.8932], ["H", 0.2866, 0.9966, 0.9104], ["H", 0.4349, 0.4108, 0.9168]]}, "structure_after_r2scan": {"lattice_angstrom": [[11.46, 0.0, 0.0], [-5.73, 9.924, 0.0], [0.0, 0.0, 25.994]], "sites_fractional": [["Mo", 0.1646, 0.6741, 0.0613], ["Se", 0.832, 0.3412, 0.997], ["Se", 0.8314, 0.3404, 0.1251], ["Mo", 0.3315, 0.0074, 0.0609], ["Se", 0.9976, 0.6732, 0.997], ["Se", 0.9978, 0.6745, 0.1252], ["Mo", 0.1635, 0.1732, 0.0612], ["Se", 0.8309, 0.8404, 0.9965], ["Se", 0.8315, 0.8401, 0.1242], ["Mo", 0.3313, 0.5082, 0.0613], ["Se", 0.9977, 0.1741, 0.997], ["Se", 0.9971, 0.1731, 0.1251], ["Mo", 0.497, 0.8404, 0.061], ["Se", 0.1648, 0.5076, 0.9973], ["Se", 0.1646, 0.5077, 0.1254], ["Mo", 0.4985, 0.3415, 0.0612], ["Se", 0.1647, 0.0074, 0.9971], ["Se", 0.164, 0.0064, 0.125], ["Mo", 0.6646, 0.6742, 0.0607], ["Se", 0.3302, 0.3403, 0.9981], ["Se", 0.3307, 0.3405, 0.1251], ["Mo", 0.8312, 0.0071, 0.0607], ["Se", 0.4975, 0.6743, 0.9969], ["Se", 0.4984, 0.6748, 0.1252], ["Mo", 0.665, 0.175, 0.0607], ["Se", 0.3308, 0.8401, 0.9972], ["Se", 0.331, 0.841, 0.1253], ["Mo", 0.8315, 0.5072, 0.0613], ["Se", 0.4986, 0.1755, 0.9972], ["Se", 0.4986, 0.1747, 0.1244], ["Mo", 0.9975, 0.8402, 0.0606], ["Se", 0.6657, 0.5074, 0.9975], ["Se", 0.6651, 0.5082, 0.1253], ["Mo", 0.9983, 0.3406, 0.0611], ["Se", 0.664, 0.0073, 0.9968], ["Se", 0.6638, 0.0076, 0.1242], ["Si", 0.7395, 0.1488, 0.3861], ["Si", 0.1495, 0.3882, 0.4646], ["Hf", 0.2209, 0.8308, 0.627], ["Si", 0.8647, 0.5327, 0.8132], ["O", 0.1825, 0.326, 0.348], ["O", 0.6934, 0.3366, 0.4783], ["O", 0.7019, 0.933, 0.5673], ["O", 0.6256, 0.3259, 0.3265], ["Hf", 0.6633, 0.8958, 0.8125], ["Hf", 0.0204, 0.7111, 0.7138], ["Hf", 0.6321, 0.5668, 0.8418], ["O", 0.6566, 0.0973, 0.4429], ["O", 0.6341, 0.2096, 0.8383], ["Hf", 0.7786, 0.218, 0.7955], ["O", 0.0568, 0.7869, 0.3589], ["O", 0.9185, 0.6462, 0.5367], ["O", 0.3905, 0.1499, 0.3994], ["Si", 0.2831, 0.1591, 0.5856], ["Hf", 0.3205, 0.954, 0.5152], ["O", 0.4405, 0.5638, 0.5342], ["O", 0.1418, 0.0711, 0.3877], ["O", 0.0585, 0.415, 0.4226], ["O", 0.823, 0.0815, 0.8189], ["Si", 0.0703, 0.7206, 0.5055], ["O", 0.4356, 0.5015, 0.3807], ["O", 0.366, 0.0182, 0.894], ["O", 0.6942, 0.6541, 0.4652], ["O", 0.1998, 0.6929, 0.5069], ["O", 0.4764, 0.271, 0.7147], ["O", 0.1282, 0.8589, 0.4672], ["Si", 0.7688, 0.0949, 0.5785], ["O", 0.7135, 0.4853, 0.7886], ["O", 0.3075, 0.558, 0.736], ["O", 0.6825, 0.9051, 0.6673], ["O", 0.2999, 0.1231, 0.5255], ["Hf", 0.4745, 0.1405, 0.3262], ["O", 0.8215, 0.3073, 0.3776], ["Si", 0.852, 0.9231, 0.27], ["O", 0.9167, 0.8286, 0.2563], ["O", 0.4535, 0.383, 0.4604], ["O", 0.3591, 0.2431, 0.3194], ["O", 0.4343, 0.9761, 0.6812], ["O", 0.5997, 0.0583, 0.3537], ["O", 0.3106, 0.062, 0.6223], ["Hf", 0.3261, 0.2842, 0.3962], ["O", 0.8414, 0.0915, 0.3899], ["O", 0.8705, 0.5327, 0.3117], ["O", 0.9196, 0.1511, 0.5959], ["O", 0.1515, 0.9134, 0.6978], ["Hf", 0.5628, 0.6709, 0.3292], ["O", 0.2914, 0.5229, 0.4487], ["O", 0.5182, 0.5761, 0.6887], ["Hf", 0.1039, 0.3027, 0.5943], ["O", 0.8271, 0.4188, 0.6307], ["O", 0.3702, 0.9383, 0.443], ["O", 0.4061, 0.3182, 0.5823], ["O", 0.218, 0.6477, 0.6092], ["O", 0.8212, 0.9848, 0.2181], ["Hf", 0.1903, 0.5516, 0.6776], ["O", 0.0249, 0.362, 0.6546], ["O", 0.4686, 0.1097, 0.2507], ["O", 0.5212, 0.13, 0.5195], ["O", 0.4997, 0.4735, 0.8926], ["O", 0.9776, 0.6728, 0.7904], ["O", 0.1463, 0.8422, 0.5572], ["O", 0.6812, 0.1221, 0.6205], ["Hf", 0.2534, 0.5234, 0.3679], ["Si", 0.4652, 0.6139, 0.741], ["Hf", 0.4677, 0.0391, 0.832], ["O", 0.703, 0.7094, 0.607], ["O", 0.7913, 0.246, 0.7133], ["O", 0.6115, 0.4608, 0.6387], ["O", 0.5816, 0.7597, 0.3968], ["Hf", 0.5063, 0.6067, 0.4573], ["Hf", 0.991, 0.7265, 0.2901], ["O", 0.514, 0.529, 0.7792], ["Hf", 0.4861, 0.5267, 0.6073], ["O", 0.3737, 0.6207, 0.3039], ["O", 0.8137, 0.5654, 0.871], ["O", 0.4896, 0.7207, 0.6098], ["Si", 0.72, 0.4812, 0.3378], ["O", 0.7076, 0.8356, 0.2981], ["O", 0.1207, 0.3836, 0.5253], ["Hf", 0.6258, 0.0346, 0.6873], ["O", 0.3208, 0.9395, 0.3339], ["Hf", 0.9586, 0.5026, 0.3868], ["O", 0.8964, 0.4122, 0.8159], ["Hf", 0.3525, 0.6927, 0.5478], ["O", 0.6085, 0.0305, 0.7693], ["Hf", 0.2981, 0.7659, 0.3002], ["Hf", 0.211, 0.9414, 0.3975], ["O", 0.1467, 0.7435, 0.256], ["Si", 0.8951, 0.3769, 0.6752], ["Hf", 0.3432, 0.0721, 0.7071], ["Hf", 0.4975, 0.8785, 0.4173], ["O", 0.4511, 0.8606, 0.2538], ["O", 0.2811, 0.4553, 0.6288], ["O", 0.0093, 0.7066, 0.635], ["Si", 0.6679, 0.188, 0.4925], ["O", 0.8106, 0.6099, 0.6962], ["O", 0.9804, 0.605, 0.4546], ["O", 0.3434, 0.7425, 0.3786], ["O", 0.5164, 0.8897, 0.8585], ["O", 0.1178, 0.5688, 0.3382], ["O", 0.2057, 0.727, 0.6979], ["O", 0.151, 0.1615, 0.6008], ["O", 0.9638, 0.0489, 0.3036], ["O", 0.3481, 0.0344, 0.7803], ["O", 0.663, 0.5742, 0.3168], ["O", 0.7782, 0.1821, 0.5277], ["O", 0.9938, 0.508, 0.7109], ["O", 0.6951, 0.7586, 0.8453], ["Hf", 0.8092, 0.5841, 0.6126], ["Si", 0.6538, 0.8203, 0.6132], ["Hf", 0.505, 0.307, 0.5173], ["O", 0.1578, 0.2581, 0.4441], ["O", 0.6585, 0.4796, 0.5447], ["Hf", 0.027, 0.1463, 0.3676], ["O", 0.552, 0.77, 0.7574], ["O", 0.4786, 0.7769, 0.4824], ["O", 0.3882, 0.8802, 0.5705], ["O", 0.7727, 0.5125, 0.3975], ["Hf", 0.7807, 0.5495, 0.4776], ["Hf", 0.6097, 0.4682, 0.7146], ["H", 0.3416, 0.2813, 0.2896], ["H", 0.5086, 0.177, 0.2243], ["H", 0.731, 0.9708, 0.2189], ["H", 0.4678, 0.9491, 0.2426], ["H", 0.8743, 0.6102, 0.8993], ["H", 0.485, 0.8475, 0.8917], ["H", 0.2808, 0.0021, 0.9067], ["H", 0.4249, 0.4061, 0.912]]}, "definitions": "The barrier for holes is the channel's valence edge less the insulator's, and that for electrons is the insulator's conduction edge less the channel's. By our own rule, the glass's valence edge passes over one filled level for every 20 anions, which in oxides usually puts it 0.2 to 0.7 eV under the highest, and with nitrogen can put it further. Its conduction edge passes over up to as many empty levels that are spread over fewer than ten atoms.", "run_times": ["r²SCAN and HSE06 on the channel in our DFT code, 2 runs (3 to 12 atoms): 10 to 58 s each on 16 vCPUs (AMD EPYC).", "melt, quench and vibrations of the glass with PET-MAD, 6 runs (102 atoms): 1,969 to 2,621 s each on 4 vCPUs (AMD EPYC).", "r²SCAN relaxation of the glass in our DFT code, 6 runs (102 atoms): 174 to 953 s each on 16 vCPUs (AMD EPYC, Intel Xeon).", "levels of the glass in our DFT code, once with HSE06 and twice with dielectric-dependent PBE0, 6 runs (102 atoms): 341 to 704 s each on 16 vCPUs (AMD EPYC, Intel Xeon).", "melt and quench of the film with PET-MAD, 16 runs (132 atoms): 1,466 to 2,608 s each on 4 vCPUs (AMD EPYC).", "relaxation of the sheet on the film with PET-MAD and D3, 16 runs (168 atoms): 446 to 769 s each on 4 vCPUs (AMD EPYC).", "r²SCAN+rVV10 relaxation of the stack in our DFT code, 16 runs (168 atoms): 84 to 420 s each on 16 vCPUs (AMD EPYC, Intel Xeon)."]}